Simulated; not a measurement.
{"formula": "VO", "space_group": "Fm-3m", "property": "relaxed structure and ground state", "method": {"name": "PBEsol", "program": "dft", "in_general": "The crystal is relaxed with density functional theory in a plane-wave PAW code, using PBEsol, a GGA functional, with spin. DFT starts from a learned potential's guess (PET-MAD or PET-OMat) where that lies near the starting structure, and from the starting structure too where the guess goes far. A few collinear magnetic orders are tried wherever a moment survives, and the relaxation keeps the starting symmetry unless such an order lowers it. All this is at 0 K, for perfectly ordered crystals, without zero-point energy, spin–orbit coupling, a Hubbard U or long-range dispersion forces.", "caveats": ["The ground state's runs didn't search the filling of the open d or f shell, so a state of lower energy, perhaps with a gap, may have been missed.", "Real VO has many of both its V and its O sites empty. This is the ideal structure, with none empty."]}, "structure": {"cell": {"a": 4.186}, "sites": [["V", "4a", 0, 0, 0], ["O", "4b", 0.5, 0.5, 0.5]], "relaxed_in": "PBEsol", "starting_structure": "a calculated one from the Materials Project", "before_relaxation": {"space_group": "Fm-3m", "cell": {"a": 4.419}, "sites": [["V", "4a", 0, 0, 0], ["O", "4b", 0.5, 0.5, 0.5]]}}, "values": {"volume_Å3_per_atom": 9.17, "density_g_per_cm3": 6.06, "formation_energy_eV_per_atom": -1.649, "band_gap_eV": 0.0, "magnetic_order": "antiferromagnetic", "net_spin_moment_μB_per_formula_unit": 0.0, "largest_atomic_spin_moment_μB": 1.51}, "notes_on_the_results": {"notes": ["Relaxed VO: space group Fm-3m, 2 atoms in the primitive cell, 9.17 Å³ per atom, 6.06 g/cm³", "Neighbours: V has 6 O at 2.09 Å [VO₆ octahedron]. O has 6 V at 2.09 Å. The shortest V–V distance is 2.96 Å.", "Formation energy: −1.649 eV per atom, from bcc V (space group Im-3m) and O₂ molecules.", "Magnetism: antiferromagnetic, with no net moment. Spins are opposed in 2/3 of the V–V pairs at 2.96 Å and in none at 4.19 Å. The spins form alternating (100) layers, 2.1 Å apart. The pairs that O bridges at over 140° are V–O–V at 4.19 Å (180°), all parallel. The moments within atomic spheres, whose radii are about 0.4 of each atom's shortest bond and so grow with it, are V ±1.51 μB.", "This is the lowest state found from five collinear starts. On the structure relaxed from parallel spins, rougher runs with fewer k-points give the states these energies in meV per V, by the share of V–V pairs that are opposed: this order (2/3 at 2.92 Å and none at 4.13 Å), −183; half at 2.92 Å and all at 4.13 Å (1.0 μB on V), −3.1; no moments, 0; parallel (0.7 μB on V), +3.8. With each relaxed and with the full k-points, this state lies 208 meV per V below the state without moments.", "Band gap (PBEsol): none, so it is a metal. The density of states at the Fermi level, averaged over about 0.1 eV, is 0.54 per eV per atom."]}, "run_times": {"this_calculation": ["The learned potential PET-OMat, first guess at the structure, which DFT may not use (2 atoms): 6 s on 4 vCPUs (AMD EPYC).", "PBEsol single point, 7 runs: from 1 s (2 atoms, 10×10×10 k-mesh, spin-polarised, light settings) to 69 s (4 atoms, 512 k-points, spin-polarised, light settings) on 4 vCPUs, summing to 78 s.", "PBEsol relaxation, 8 runs: from 4 s (2 atoms, 23×23×23 k-mesh, 3 steps) to 45 s (2 atoms, 16×16×16 k-mesh, spin-polarised, 7 steps) on 4 vCPUs, summing to 2.5 min.", "PBEsol relaxation (4 atoms, 5,324 k-points, spin-polarised, 7 steps): 10 s on 16 vCPUs (AMD EPYC).", "PBEsol single point with band energies (4 atoms, 5,324 k-points, bands at 481 k-points, spin-polarised): 19 s on 4 vCPUs (Intel Xeon).", "Together these used 19 vCPU-minutes."]}}